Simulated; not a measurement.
{"formula": "Ti2PtIn", "space_group": "P4/mmm", "property": "optical response and colour of a metal", "method": {"name": "r²SCAN", "program": "dft", "known_error": "In our tests on 21 metals, its reflectance near 633 nm missed the measured one by 4 percentage points in the median, but by 19 to 28 in copper, TiN and AuAl₂, and in an earlier test by 38 in VN."}, "notes": ["The spectrum is that of independent particles, without local fields or spin–orbit coupling. The free electrons' damping isn't calculated, but taken as 0.1 eV. The transitions between bands are smeared by 0.1 eV, and their lifetimes, which would smooth peaks and dips, are left out.", "A reflectance is a flat surface's at normal incidence, and the colour is that of its mirror reflection in daylight. They and ε are means over polarisations. The film is free-standing and has that mean ε, and the sunlight is AM1.5G. The sphere is far smaller than the wavelength, and a value for a range is a mean over photon energy.", "These are the figures of the magnetic order that is given, and can change much with that order. The plasma energy and colour can be far off if the moments are false.", "The lowest plasmon is taken as the first energy at which ε₁ rises through zero with an ε₂ under 2, or under 5 if that zero is sharp. The strongest peak of energy loss can lie far higher. Over 8 eV ε₁ often grazes zero, so the plasmon can be many eV wide, and another zero could have counted. Its energy hasn't been tested against measurement.", "The remaining notes are on the crystal's structure and ground state.", "r²SCAN can give a metal moments that are too large, or that the real one lacks, and can choose the wrong order."], "values": {"unscreened_plasma_energy_of_free_electrons_eV": 4.46, "least_unscreened_plasma_energy_over_polarisations_eV": 3.42, "polarisation_of_plasmon_and_onset": "across c", "lowest_plasmon_eV": 13.13, "interband_onset_eV": null, "reflectance_percent": {"450 nm": 47, "550 nm": 48, "633 nm": 50, "650 nm": 51}, "permittivity_at_633_nm": {"ε1": -0.01, "ε2": 16}, "interband_ε2": {"0.5 eV": 71, "0.75 eV": 40, "1 eV": 26, "1.25 eV": 23, "1.5 eV": 20, "2 eV": 16, "3 eV": 13, "5 eV": 11}, "plasmonic_quality_−ε1/ε2_at_633_nm": 0.0, "colour_CIELAB": {"L*": 75, "a*": 1, "b*": 2, "C*": 2}, "sunlight_absorbed_by_an_opaque_piece_percent": 43, "daylight_through_a_10_nm_film_percent": 29, "width_of_hyperbolic_range_eV": 0.0, "absorption_of_a_small_sphere_in_water_um2_per_um3": {"400 to 700 nm": 17, "700 to 1350 nm": 6.4}, "mean_interband_ε2_from_800_to_2500_nm": 32}, "structure": {"cell": {"a": 4.057, "c": 4.16}, "sites": [["Ti", "2e", 0, 0.5, 0.5], ["Pt", "1a", 0, 0, 0], ["In", "1c", 0.5, 0.5, 0]], "relaxed_in": "r²SCAN", "starting_structure": "a calculated one from the Alexandria database"}, "ground_state": {"method": "r²SCAN", "program": "dft", "energy_above_hull_meV_per_atom": 52, "magnetic_order": "antiferromagnetic"}, "notes_on_the_results": {"notes": ["The free electrons' plasma energy is 4.46 eV (4.9 across c and 3.4 along c). The plasmon is given for light polarised across c, where the crystal conducts best. That polarisation's ε₁ first rises through zero at 1.95 eV, but with an ε₂ of 17 that is too damped to count as a plasmon. The lowest zero that is sharp, or has little loss, is the plasmon at 13.13 eV.", "Up to 8 eV, the mean ε₂ of the transitions between bands has a local peak of 13 at 5.4 eV. For light polarised across c, the ε₂ of the transitions between bands is already over 1 at 0.3 eV, the lowest energy that is looked at, so no onset is given. A clear window, in which it stays under 1 just above the plasmon, is looked for only where the plasmon lies under 5 eV.", "The absorption of a small sphere of it in water has no strong, clear peak between 0.5 and 5 eV, but rises to 39 μm² per μm³ by 5 eV. The sphere's plasmon needs ε₁ near −3.5 and a small ε₂.", "From 2.95 eV to 4.17 eV, ε₁ is negative for one polarisation and positive for another, and that is the widest of several such stretches. But to count as hyperbolic it has to be larger in size than ε₂ in both, and no such range is 0.05 eV wide. Within that stretch it comes nearest at 3.48 eV, where ε is −0.95 + 12i across c and 2.2 + 7.2i along c."]}, "run_times": {"this_property": ["r²SCAN single point with independent-particle optics (8 atoms, 1,536 k-points, 384-point k-mesh for the optics, 129 bands, k·p interpolation between the k-points, spin-polarised): 56 s on 16 vCPUs (AMD EPYC)."]}}